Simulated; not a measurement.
{"formula": "CaPd4Ag", "space_group": "F-43m", "property": "surface energy and work function", "of": {"face": "(1 1 0)", "termination": "half a plane of Pd, with CaPd2Ag at 1.33 Å beneath it as cut"}, "method": {"name": "r²SCAN on a slab", "program": "dft", "known_error": "In our r²SCAN tests, work functions were 0.2 eV too low on average and up to 0.7 (37 faces of 16 crystals), and five elements' mean surface energies within 21% of measurement; compounds' are untested."}, "notes": ["The surface stress is rough: in our test on one face of a metal, it went from 0.8 to 1.9 N/m with the mesh and the thickness.", "The cut leaves half of one plane on each side, and a face that ends in a whole plane can have very different values.", "The cut breaks 17.6 Ca–Pd (3.11 Å), 17.6 Pd–Ag (3.11 Å), 15.1 Pd–Pd (2.65 to 2.66 Å) and 5.0 Ca–Ag (3.25 Å) bonds per nm², for the two new faces together.", "The slab is bare and stoichiometric. A learned potential (PET-OMat) chose its cut and starting positions, from which r²SCAN relaxed it. A reconstruction may have been missed, and no other thickness was tried."], "structure": {"cell": {"a": 7.505}, "sites": [["Ca", "4a", 0, 0, 0], ["Pd", "16e", 0.6246, 0.6246, 0.6246], ["Ag", "4c", 0.25, 0.25, 0.25]], "relaxed_in": "r²SCAN", "starting_structure": "a calculated one from the Alexandria database", "slab": {"atoms": 60, "thickness_A": 13.3, "surface_cell": {"a": 7.51, "b": 10.61, "gamma": 90.0}}}, "values": {"surface_energy_J_per_m2": 1.34, "work_function_eV": 4.14, "tensile_surface_stress_averaged_over_directions_N_per_m": 1.2, "outer_atoms_move_out_from_slab_middle_A": {"Pd": -0.17}}, "ground_state": {"method": "r²SCAN", "program": "dft", "energy_above_hull_meV_per_atom": 16, "magnetic_order": "none"}, "notes_on_the_results": {"notes": ["Another cut of this face gives 1.35 J/m², as the mean of its two sides."]}, "run_times": {"this_property": ["The learned potential PET-OMat, first guess at the structure, which DFT may not use (6 atoms): 11 s on 4 vCPUs (AMD EPYC).", "The learned potential PET-OMat, screening and relaxations of candidate slabs, 3 runs (at most 112 atoms): from 41 s (1 face) to 2.1 min (7 faces) on 16 vCPUs, summing to 3.5 min.", "r²SCAN relaxation in a fixed cell, 6 runs (cell with vacuum, 4 steps): from 15 s (24 atoms, 49 k-points) to 4.5 min (60 atoms, 20 k-points) on 16 vCPUs, summing to 7.8 min.", "r²SCAN single point, 9 runs: from 16 s (24 atoms, 121 k-points, cell with vacuum) to 11 min (60 atoms, 48 k-points, cell with vacuum) on 16 vCPUs, summing to 22 min.", "r²SCAN single point, 3 runs (6 atoms): from 1.9 min (1,815 k-points) to 3.9 min (2,200 k-points) on 4 vCPUs (Intel Xeon), summing to 8.2 min.", "Together these used 9.5 vCPU-hours.", "These runs were for 6 cuts of its faces together."]}}